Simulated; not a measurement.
{"formula": "Li2FeGaO4", "space_group": "P2/m", "property": "relaxed structure and formation energy", "method": {"name": "r²SCAN+U (U = 2.5 eV on Fe)", "program": "dft", "known_error": "On oxides and halides with a U in our tests, it missed measured formation enthalpies by 0.03 eV per atom and volumes by 1% on average. Its competing phases and elements may have used any of our builds. Put on one zero, their energies agreed within 0.13 meV per atom in nine of ten, but about one magnetic run in fifty ended in another state."}, "notes": ["A learned potential took the relaxation's first steps, and DFT finished it. No distortion of lower symmetry was looked for, except any that an order of spins or orbitals brings, so the crystal may be unstable against one.", "The hull is built from a list of measured and predicted phases of these elements, in the same method. Most of those were relaxed by a learned potential and then loosely by DFT, which in a few left the potential's cell as it was.", "The energies of the metals with a U, and of O₂, F₂ and Cl₂, each have a shift that is fitted to measured formation enthalpies.", "A label such as Li1 counts that element's sites, in the structure's order.", "The formation energy is relative to bcc Li, Fe's fitted energy, α-Ga and O₂'s fitted energy.", "Our list of phases has no other structure of this formula, so none was compared.", "Its gap is called direct or indirect in the zone of the magnetic cell, which is twice as large as the crystal's primitive cell and folds its bands.", "In our tests on oxides, the gap in r²SCAN with a U missed measured ones by 0.5 eV on average, and was about as often too wide as too narrow.", "r²SCAN+U can choose the wrong magnetic order, or give one to a crystal that really has none."], "structure": {"cell": {"a": 5.092, "b": 2.929, "c": 5.11, "beta": 109.51}, "sites": [["Li", "1a", 0, 0, 0], ["Li", "1e", 0.5, 0.5, 0], ["Fe", "1f", 0, 0.5, 0.5], ["Ga", "1g", 0.5, 0, 0.5], ["O", "2m", 0.2475, 0, 0.7286], ["O", "2n", 0.2626, 0.5, 0.2743]], "relaxed_in": "r²SCAN+U (U = 2.5 eV on Fe)", "before_relaxation": {"source": "a calculated one, made by putting other elements into a structure from the Materials Project or the Crystallography Open Database and relaxing it with the learned potential PET-OMat", "space_group": "P2/m", "cell": {"a": 5.154, "b": 2.961, "c": 5.177, "beta": 109.67}, "sites": [["Li", "1a", 0, 0, 0], ["Li", "1e", 0.5, 0.5, 0], ["Fe", "1f", 0, 0.5, 0.5], ["Ga", "1g", 0.5, 0, 0.5], ["O", "2m", 0.2465, 0, 0.7284], ["O", "2n", 0.2603, 0.5, 0.2736]]}}, "values": {"formation_energy_eV_per_atom": -2.081, "energy_above_hull_meV_per_atom": 39, "band_gap_eV": 2.1, "gap_is_direct": true, "least_direct_gap_eV": 2.1, "density_g_per_cm3": 4.7, "volume_Å3_per_atom": 8.98, "magnetic_order": "antiferromagnetic", "kind_of_order_is_decided_in_this_method": true, "net_moment_μB_per_formula_unit": 0.0, "dimensions_of_bonding": 3, "is_polar": false, "nearest_neighbours_Å": {"Ga–O": 2.0, "Fe–O": 2.03, "Li–O": 2.13}, "neighbours": {"Li1": "6 O at 2.16 Å [LiO₆ octahedron, angles 86 to 94°]", "Li2": "6 O at 2.13 Å [LiO₆ octahedron, angles 86 to 94°]", "Fe": "6 O (4 at 2.03 and 2 at 2.04 Å) [FeO₆ octahedron, angles 86 to 94°]", "Ga": "6 O (4 at 2.00 and 2 at 2.01 Å) [GaO₆ octahedron, angles 86 to 94°]", "O1": "1 Ga at 2.01 Å, 2 Fe at 2.03 Å and 3 Li (2 at 2.13 and 1 at 2.16 Å)", "O2": "2 Ga at 2.00 Å, 1 Fe at 2.04 Å and 3 Li (1 at 2.13 and 2 at 2.16 Å)"}, "shortest_distances_of_other_pairs_Å": {"Li–Li": 2.93, "Fe–Fe": 2.93, "Ga–Ga": 2.93, "Fe–Ga": 2.94, "Li–Fe": 2.94, "Li–Ga": 2.94}, "lowest_mixture_of_other_formulas": [{"formula": "LiFeO2", "space_group": "I4_1/amd", "share_of_atoms": 0.5, "formation_energy_eV_per_atom": -1.949, "structure_is_from": "the Materials Project"}, {"formula": "LiGaO2", "space_group": "Pna2_1", "share_of_atoms": 0.5, "formation_energy_eV_per_atom": -2.291, "structure_is_from": "the Materials Project"}], "energy_above_that_mixture_meV_per_atom": 39}, "notes_on_the_results": {"notes": ["Through its 6 O, Li1 shares edges with 6 Li, 4 Fe and 2 Ga, and corners with 6 Ga. Through its 6 O, Li2 shares edges with 6 Li, 2 Fe and 4 Ga, and corners with 6 Fe. Through its 6 O, Fe shares edges with 6 Li, 2 Fe and 4 Ga, and corners with 6 Li. Through its 6 O, Ga shares edges with 6 Li, 4 Fe and 2 Ga, and corners with 6 Li.", "Occupations of the d shells' natural orbitals, out of 1 for each spin, with U = 2.5 eV on Fe: Fe, majority 1.00 × 3, 0.99 × 2 and minority 0.28, 0.27, 0.09, 0.08 × 2."]}, "run_times": {"relaxation_and_ground_state": ["r²SCAN+U single point, 15 runs: from 6 s (8 atoms, 140 k-points, spin-polarised, light settings) to 12 s (16 atoms, 70 k-points, spin-polarised, light settings) on 4 vCPUs (Intel Xeon), summing to 2.3 min.", "r²SCAN+U single point, 5 runs (spin-polarised): from 5 s (32 atoms, 32 k-points, light settings) to 10 s (8 atoms, 560 k-points) on 16 vCPUs, summing to 37 s.", "r²SCAN+U relaxation, 2 runs (8 atoms, 120 k-points, spin-polarised): 14 s (6 steps) and 24 s (7 steps) on 4 vCPUs (Intel Xeon).", "r²SCAN+U search for the lowest filling of the orbitals (8 atoms, 45 k-points, spin-polarised, light settings): 31 s on 4 vCPUs (Intel Xeon).", "r²SCAN+U single point with band energies, 2 runs (16 atoms, 280 k-points, spin-polarised): 11 s (bands at 29 k-points) and 29 s (bands at 128 k-points) on 16 vCPUs (Intel Xeon).", "Together these used 34 vCPU-minutes."]}}